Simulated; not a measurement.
{"formula": "C16H10N2O3", "space_group": "P-1", "property": "effective masses", "method": {"name": "r²SCAN+rVV10 without spin–orbit coupling or phonons, as the bare bands' conductivity masses, averaged over each edge's carriers at 300 K", "program": "The DFT code and BoltzTraP2 26.3.1"}, "notes": ["A carrier's mass is the harmonic mean over directions.", "The distance to the next band is the least at one k-point, among the states within 0.1 eV of the edge.", "Values are capped at 50 mₑ. A heavier mass is only rough, and the interpolation's noise can make it far too light.", "Coordinates of k are in the reciprocal axes of the conventional cell.", "The remaining notes are on the crystal's structure and ground state.", "In a crystal of molecules, the gap in r²SCAN+rVV10 was typically 35 to 45% narrower than by G₀W₀ in our tests."], "structure": {"cell": {"a": 7.118, "b": 7.901, "c": 10.727, "alpha": 82.21, "beta": 85.64, "gamma": 89.6}, "sites": [["C", "2i", 0.0059, 0.1666, 0.0708], ["C", "2i", 0.0303, 0.6349, 0.1258], ["C", "2i", 0.0526, 0.4765, 0.7751], ["C", "2i", 0.0832, 0.2778, 0.963], ["C", "2i", 0.1873, 0.112, 0.6108], ["C", "2i", 0.1991, 0.9502, 0.5737], ["C", "2i", 0.2442, 0.2564, 0.5266], ["C", "2i", 0.248, 0.5031, 0.7635], ["C", "2i", 0.2717, 0.9383, 0.4513], ["C", "2i", 0.2798, 0.3013, 0.9488], ["C", "2i", 0.2937, 0.7897, 0.3832], ["C", "2i", 0.316, 0.2433, 0.4039], ["C", "2i", 0.3292, 0.0816, 0.3686], ["C", "2i", 0.3616, 0.4155, 0.849], ["C", "2i", 0.3952, 0.0265, 0.2446], ["C", "2i", 0.3968, 0.2064, 0.0397], ["H", "2i", 0.0336, 0.4578, 0.2953], ["H", "2i", 0.1454, 0.8531, 0.9148], ["H", "2i", 0.1274, 0.1267, 0.7047], ["H", "2i", 0.1811, 0.6577, 0.1149], ["H", "2i", 0.1478, 0.8386, 0.6369], ["H", "2i", 0.23, 0.3818, 0.5554], ["H", "2i", 0.3107, 0.5901, 0.6846], ["H", "2i", 0.3562, 0.3576, 0.34], ["H", "2i", 0.4553, 0.9501, 0.7818], ["H", "2i", 0.5131, 0.4315, 0.84], ["O", "2i", 0.2616, 0.6405, 0.4178], ["O", "2i", 0.3628, 0.8455, 0.2619], ["O", "2i", 0.4301, 0.7891, 0.9674], ["N", "2i", 0.1055, 0.0891, 0.157], ["N", "2i", 0.2955, 0.1096, 0.1407]], "relaxed_in": "r²SCAN+rVV10", "starting_structure": "a measured one from the Crystallography Open Database"}, "values": {"electron_mass_mₑ": 8.8, "electron_masses_by_direction_mₑ": {"at 15° from [111]": 5.1, "at 16° from [11−1]": 8.3, "at 10° from [1−10]": 37}, "electron_density_of_states_mass_mₑ": 8.1, "effective_density_of_conduction_states_at_300_K_per_cm3": 5.7e+20, "conduction_bottom_at": "zone-boundary point k = (0, 0.5, 0)", "distance_to_the_next_conduction_band_eV": 0.0, "hole_mass_mₑ": 4.4, "hole_masses_by_direction_mₑ": {"at 18° from [1−10]": 2.0, "at 24° from [110]": 5.9, "normal to the ab plane": "over 50"}, "hole_density_of_states_mass_mₑ": 5.3, "effective_density_of_valence_states_at_300_K_per_cm3": 3.1e+20, "valence_top_at": "zone-boundary point k = (0, 0.5, 0)", "distance_to_the_next_valence_band_eV": 0.17}, "ground_state": {"method": "r²SCAN+rVV10", "program": "dft", "energy_above_hull_meV_per_atom": 252, "magnetic_order": "none"}, "notes_on_the_results": {"notes": ["Holes, whose edge lies at the zone-boundary point k = (0, 0.5, 0): 2.01 mₑ at 18° from [1−10], 5.92 at 24° from [110] and 98 normal to the ab plane, with a harmonic mean of 4.43. Their density-of-states mass, with all bands and valleys, is 5.33 mₑ. At the edge's own wavevector, the next band lies 0.45 eV lower. Among the states within 0.1 eV of the edge, that vertical distance falls to about 0.17 eV.", "The remaining notes are on the crystal's structure and ground state.", "Its volume ends 7% smaller than in the measured structure from which it began. The calculation leaves out thermal and zero-point expansion."], "on_the_method": {"known_error": "We have no test on crystals of molecules or on bands as narrow as its electrons' and holes', whose masses depend strongly on the functional, and whose real carriers often hop as small polarons."}}, "run_times": {"this_property": ["r²SCAN+rVV10 single point with band energies, 6 runs (62 atoms, 18 k-points): from 8 s (bands at 1 k-point) to 57 s (bands at 320 k-points) on 16 vCPUs, summing to 3.5 min.", "BoltzTraP2, band interpolation and Boltzmann transport (62 atoms, 8 bands, 352 irreducible k-points): 4 s on 4 vCPUs (AMD EPYC).", "Together these used 56 vCPU-minutes."]}}